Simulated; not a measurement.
{"formula": "Ag2Ni2TeO6", "space_group": "C2/m", "property": "band gap", "method": {"name": "HSE06, without phonons or spin–orbit coupling, but for the values that name the coupling", "program": "dft", "known_error": "In our tests on 44 magnetic insulators of 3d metals, HSE06 missed the measured gap, mostly an edge of absorption, by 0.7 eV on average, and was usually too wide."}, "notes": ["Whether the gap is direct is judged in the zone of the magnetic cell, which is twice as large as the crystal's primitive cell and folds its bands.", "That is with the moments along c, and is only an estimate, since a magnet's band edges may be other states in the two methods.", "The remaining notes are on the crystal's structure and ground state.", "r²SCAN+U can choose the wrong magnetic order, or give one to a crystal that really has none."], "values": {"band_gap_eV": 1.96, "gap_type": "indirect", "least_direct_gap_eV": 2.27, "band_gap_with_spin_orbit_eV": 1.94, "sizes_of_the_largest_moments_within_atomic_spheres_μB": {"Ni": 1.7}}, "structure": {"cell": {"a": 5.278, "b": 9.008, "c": 6.411, "beta": 115.6}, "sites": [["Ag", "4g", 0, 0.3169, 0], ["Ni", "4h", 0, 0.3343, 0.5], ["Te", "2c", 0, 0, 0.5], ["O", "4i", 0.4061, 0, 0.6858], ["O", "8j", 0.0629, 0.158, 0.3205]], "relaxed_in": "r²SCAN+U (U = 2.4 eV on Ni)", "starting_structure": "a calculated one from the Alexandria database"}, "ground_state": {"method": "r²SCAN+U", "program": "dft", "energy_above_hull_meV_per_atom": 19, "band_gap_eV": 0.88, "band_gap_with_spin_orbit_eV": 0.86, "magnetic_order": "antiferromagnetic"}, "notes_on_the_results": {"notes": ["The gap with spin–orbit coupling is HSE06's, less the 0.02 eV that the coupling takes from the gap in r²SCAN+U on this structure."]}, "run_times": {"this_property": ["HSE06 single point with band energies (22 atoms, 36 k-points, bands at 5 k-points, spin-polarised): 97 s on 16 vCPUs (AMD EPYC)."]}}